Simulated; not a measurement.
{"formula": "Ba2Au3Zn4In", "space_group": "P-4m2", "property": "relaxed structure and formation energy", "method": {"name": "r²SCAN", "program": "dft", "known_error": "On alloys and other crystals with few anions or none in our tests, it missed measured formation enthalpies by 0.05 eV per atom and volumes by 1.5% on average. Its competing phases and elements may have used any of our builds. Put on one zero, their energies agreed within 0.13 meV per atom in nine of ten, but about one magnetic run in fifty ended in another state."}, "notes": ["A learned potential took the relaxation's first steps, and DFT finished it. No distortion of lower symmetry was looked for, except any that an order of spins or orbitals brings, so the crystal may be unstable against one.", "The values with spin–orbit coupling rest on a further run, with no atom moved. All the others leave it out.", "The hull is built from a list of measured and predicted phases of these elements, in the same method. Most of those were relaxed by a learned potential and then loosely by DFT, which in a few left the potential's cell as it was.", "In our tests the cohesive energies of 22 transition metals missed by 0.4 eV per atom on average, and a compound carries its elements' errors in proportion.", "The states at the Fermi level are averaged over about 0.1 eV.", "A label such as Au1 counts that element's sites, in the structure's order.", "The formation energy is relative to bcc Ba, fcc Au, hcp Zn and tetragonal In.", "Our list of phases has no other structure of this formula, so none was compared."], "values": {"formation_energy_eV_per_atom": -0.497, "energy_above_hull_meV_per_atom": 36, "cohesive_energy_eV_per_atom": 2.76, "band_gap_eV": 0.0, "states_at_fermi_level_per_eV_per_atom": 0.51, "unenhanced_sommerfeld_coefficient_mJ_per_K2_per_mol_of_atoms": 1.19, "density_g_per_cm3": 8.89, "volume_Å3_per_atom": 23.2, "magnetic_order": "none", "formation_energy_with_spin_orbit_eV_per_atom": -0.506, "band_gap_with_spin_orbit_eV": 0.0, "states_at_fermi_level_with_spin_orbit_per_eV_per_atom": 0.48, "dimensions_of_bonding": 3, "is_polar": false, "nearest_neighbours_Å": {"Au–Zn": 2.66, "Zn–In": 2.74, "Ba–Zn": 3.51}, "neighbours": {"Ba": "8 Zn (4 at 3.51 and 4 at 3.53 Å), 6 Au (4 at 3.51 and 2 at 3.64 Å) and 2 In at 3.64 Å", "Au1": "4 Zn at 2.74 Å, 4 In at 3.24 Å and 4 Ba at 3.64 Å [distorted cuboctahedron]", "Au2": "5 Zn (4 at 2.66 and 1 at 2.68 Å) and 4 Ba at 3.51 Å", "Zn1 and Zn2": "4 Au at 2.66 Å, 4 Zn at 3.24 Å and 4 Ba at 3.53 Å", "Zn3": "3 Au (1 at 2.68 and 2 at 2.74 Å), 2 In at 2.74 Å and 4 Ba at 3.51 Å", "In": "4 Zn at 2.74 Å, 4 Au at 3.24 Å and 4 Ba at 3.64 Å [distorted cuboctahedron]"}, "lowest_mixture_of_other_formulas": [{"formula": "BaAu2Zn3", "space_group": "Cmcm", "share_of_atoms": 0.8, "formation_energy_eV_per_atom": -0.493, "structure_is_from": "our own calculations"}, {"formula": "BaIn2", "space_group": "Imma", "share_of_atoms": 0.15, "formation_energy_eV_per_atom": -0.655, "structure_is_from": "the Materials Project"}, {"formula": "BaAu2", "space_group": "P6/mmm", "share_of_atoms": 0.05, "formation_energy_eV_per_atom": -0.816, "structure_is_from": "the Materials Project"}], "energy_above_that_mixture_meV_per_atom": 36}, "structure": {"cell": {"a": 4.586, "c": 11.03}, "sites": [["Ba", "2g", 0, 0.5, 0.2563], ["Au", "1a", 0, 0, 0], ["Au", "2g", 0, 0.5, 0.6218], ["Zn", "1c", 0.5, 0.5, 0.5], ["Zn", "1d", 0, 0, 0.5], ["Zn", "2g", 0, 0.5, 0.8648], ["In", "1b", 0.5, 0.5, 0]], "relaxed_in": "r²SCAN", "before_relaxation": {"source": "a calculated one from the Alexandria database", "space_group": "P-4m2", "cell": {"a": 4.627, "c": 11.239}, "sites": [["Ba", "2g", 0, 0.5, 0.2556], ["Au", "1a", 0, 0, 0], ["Au", "2g", 0, 0.5, 0.6236], ["Zn", "1c", 0.5, 0.5, 0.5], ["Zn", "1d", 0, 0, 0.5], ["Zn", "2g", 0, 0.5, 0.8637], ["In", "1b", 0.5, 0.5, 0]]}}, "notes_on_the_results": {"notes": ["No lower state came from starting with parallel spins."]}, "run_times": {"relaxation_and_ground_state": ["The learned potential PET-MAD, first guess at the structure, which DFT may not use (10 atoms): 17 s on 4 vCPUs (Intel Xeon).", "r²SCAN single point, 5 runs (10 atoms): from 12 s (128 k-points, light settings) to 29 s (384 k-points) on 4 vCPUs (AMD EPYC), summing to 1.8 min.", "r²SCAN relaxation (10 atoms, 192 k-points, 5 steps): 17 s on 16 vCPUs (AMD EPYC).", "r²SCAN single point with band energies (10 atoms, 196 k-points, bands at 111 k-points): 15 s on 16 vCPUs (AMD EPYC).", "r²SCAN single point with density of states (10 atoms, 147 k-points, 1,176-point k-mesh for the density of states): 19 s on 16 vCPUs (AMD EPYC).", "r²SCAN+SOC single point with density of states (10 atoms, 147 k-points, 1,176-point k-mesh for the density of states): 47 s on 16 vCPUs (AMD EPYC).", "Together these used 34 vCPU-minutes."]}}